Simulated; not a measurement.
{"formula": "RuPtAl2", "space_group": "P4/mmm", "property": "electric field gradients and quadrupole couplings", "method": {"name": "r²SCAN", "program": "dft", "known_error": "These runs use's own PAW data, which differ from the ground state's."}, "notes": ["The gradients are for atoms at rest. Vzz is the tensor's principal value of largest size. A coupling is the size of eQVzz/h, for the isotope's tabulated quadrupole moment Q (Stone, IAEA, INDC(NDS)-0833, 2021).", "Spin–orbit coupling is left out, which can move the gradients at and beside Pt. In our tests it moved some heavy elements' by next to nothing, and Bi's in Bi₂Se₃ by over half.", "We haven't compared a gradient at Pt with measurement, so the known error doesn't cover it."], "caution": "Some of these results are doubtful; see the notes after them.", "values": {"sites": {"Ru": {"Vzz_1e21_V_per_m2": 0.83, "asymmetry": 0.0, "isotope": "101Ru", "quadrupole_coupling_size_MHz": 9.26, "highest_NQR_line_MHz": 2.78}, "Pt": {"Vzz_1e21_V_per_m2": 21.5, "asymmetry": 0.0, "Vzz_axis": "along c"}, "Al": {"Vzz_1e21_V_per_m2": 1.02, "asymmetry": 0.66, "isotope": "27Al", "quadrupole_coupling_size_MHz": 3.61, "highest_NQR_line_MHz": 1.01}}}, "structure": {"cell": {"a": 4.178, "c": 3.117}, "sites": [["Ru", "1a", 0, 0, 0], ["Pt", "1c", 0.5, 0.5, 0], ["Al", "2e", 0, 0.5, 0.5]], "relaxed_in": "r²SCAN", "starting_structure": "a calculated one from the Open Quantum Materials Database"}, "ground_state": {"method": "r²SCAN", "program": "dft", "energy_above_hull_meV_per_atom": 0, "magnetic_order": "none"}, "notes_on_the_results": {"notes": ["By Löwdin's projections in the DFT code, Pt's d orbitals hold 9.03 electrons, and dxy + dx²−y² − (dxz + dyz)/2 − dz² is −0.09, with z along the axis of Vzz. These counts move charge from anions to cations, so they compare only between sites with like neighbours, and to about 0.03 electron. A positive imbalance makes Vzz more positive, but uneven p orbitals, which aren't counted, often outweigh it.", "The gradient at Pt is what is left of large parts that cancel.", "At Ru and Al, a coarser mesh of k-points may change the gradient by up to a quarter, or by 0.04 × 10²¹ V/m² where it is small."]}, "run_times": {"this_property": ["r²SCAN single point with electric field gradients (4 atoms, 18,050 k-points): 32 s on 4 vCPUs (Intel Xeon).", "r²SCAN single point with electric field gradients on a coarser k-mesh as a check (4 atoms, 7,056 k-points): 19 s on 4 vCPUs (Intel Xeon).", "r²SCAN single point (4 atoms, 3,630 k-points): 8 s on 4 vCPUs (AMD EPYC).", "Together these used 3.9 vCPU-minutes."]}}